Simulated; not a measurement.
{"formula": "CaO", "space_group": "Fm-3m", "property": "sound speeds, the Debye temperature, and rough estimates of the thermal conductivity", "method": {"name": "Christoffel's equation for sound, starting from the crystal as relaxed in rVV10", "program": "VASP 6.6.1", "run_in": "rVV10", "by_quantity": ["Debye temperature, longitudinal speed of sound, transverse speed of sound: rVV10, from the elastic constants"], "in_general": "The elastic constants, from strained cells in the ground state's own method, give the speeds and the Debye temperature. Cahill's model gives the conductivity of a glass, and Slack's formula a rough one for the crystal, with no scattering calculated and the anharmonicity guessed from Poisson's ratio. In our test on 51 measured crystals, with r²SCAN's elastic constants, Slack's was typically off by a factor of 2.6, either way. The ground state's own program gives the stresses. Our own scripts fit the elastic constants to them, and apply the published formulas."}, "structure": {"cell": {"a": 4.822}, "sites": [["Ca", "4a", 0, 0, 0], ["O", "4b", 0.5, 0.5, 0.5]], "relaxed_in": "rVV10", "starting_structure": "a measured one from the Crystallography Open Database"}, "values": {"longitudinal_sound_speed_of_a_polycrystal_in_km/s": 8.08, "shear_sound_speed_of_a_polycrystal_in_km/s": 4.86, "Debye_mean_of_the_sound_speeds_in_km/s": 5.38, "highest_sound_speed_in_any_direction_in_km/s": 8.16, "lowest_sound_speed_in_any_direction_in_km/s": 4.8, "acoustic_impedance_of_a_polycrystal_in_MRayl": 26.8, "Debye_temperature_from_the_elastic_constants_in_K": 664, "least_lattice_thermal_conductivity_at_300_K_by_Cahill's_model_in_W/(m_K)": 1.31, "lattice_thermal_conductivity_at_300_K_by_Slack's_formula_in_W/(m_K)": 74.6}, "notes_on_the_results": {"notes": ["Sound, from the elastic constants by VASP's rVV10: in a polycrystal 8.08 km/s lengthwise and 4.86 in shear, from a bulk modulus of 112 GPa, a shear modulus of 78.6 GPa and a density of 3.32 g/cm³. Its acoustic impedance is 26.8 MRayl.", "The three waves' speeds in km/s are 8.16, 4.80 and 4.80 along a. Over all directions they range from 4.80 to 8.16.", "Debye temperature: 664 K, from a mean speed of 5.38 km/s, which is over the single crystal's directions and weights the slowest waves most.", "Cahill's model gives 1.31 W/(m K) at 300 K for the conductivity that its lattice would have as a glass, which is roughly the least that it could have.", "Slack's formula gives 75 W/(m K) at 300 K, for 2 atoms in the primitive cell and a Grüneisen parameter of 1.35, which is only guessed from Poisson's ratio, 0.22. No scattering of phonons was calculated."]}, "run_times": {"this_calculation": ["The learned potential PET-OMat, finite-difference Hessian to precondition DFT's relaxation, 2 runs (2 atoms): 1 s each on 4 vCPUs (AMD EPYC).", "VASP, rVV10 relaxation in a fixed cell for the elastic constants, 2 runs (2 atoms, 9×9×9 k-mesh, 1 step): 17 to 18 s each on 16 vCPUs (AMD EPYC).", "Together these used 9.5 vCPU-minutes."]}}